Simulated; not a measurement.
{"formula": "PtSnSb", "space_group": "P2/m", "property": "Mössbauer parameters", "of": {"nucleus": "119Sn"}, "method": {"name": "r²SCAN", "program": "dft", "known_error": "In our tests its isomer shifts missed 27 measured ones by 0.12 mm/s on average, and its splittings were typically a quarter off, and too large for tin(II)."}, "notes": ["The parameters are for atoms at rest. Velocities are for the γ ray of 23.87 keV. The splitting has the sign of eQVzz, for the excited level's tabulated quadrupole moment Q of −132 mb (Stone, IAEA, INDC(NDS)-0833, 2021).", "The isomer shift is against CaSnO₃ or SnO₂, from the density at the nucleus by a straight line that is fitted to the measured shifts of 27 sites. How well it ranks similar crystals hasn't been tested.", "Spin–orbit coupling is left out, which can move the gradients at and beside Pt, Sn and Sb. In our tests it moved some heavy elements' by next to nothing, and Bi's in Bi₂Se₃ by over half."], "structure": {"cell": {"a": 5.43, "b": 3.938, "c": 6.654, "beta": 91.63}, "sites": [["Pt", "1a", 0, 0, 0], ["Pt", "1h", 0.5, 0.5, 0.5], ["Sn", "2m", 0.2091, 0, 0.6381], ["Sb", "2n", 0.2947, 0.5, 0.1335]], "relaxed_in": "r²SCAN", "starting_structure": "a calculated one from the Materials Project"}, "values": {"sites": {"Sn": {"isomer_shift_mm_per_s": 2.18, "quadrupole_splitting_mm_per_s": 0.71, "Vzz_1e21_V_per_m2": -8.6, "asymmetry": 0.07, "Vzz_axis": "towards a neighbouring Pt"}}}, "ground_state": {"method": "r²SCAN", "program": "dft", "energy_above_hull_meV_per_atom": 22, "magnetic_order": "none"}, "notes_on_the_results": {"notes": ["By Löwdin's projections, Sn's valence shell holds 1.57 s and 2.53 p electrons, of which the p orbital along the axis of Vzz holds 0.91 electrons, and the two across it 0.81 each on average. These counts move charge from anions to cations, so they compare only between sites with like neighbours, and to about 0.03 electron. In our tests an imbalance of under 0.2 electron followed the gradient poorly. In a few test crystals an s electron was worth about +3.6 mm/s of shift, and a p electron −0.4.", "The remaining notes are on the crystal's structure and ground state.", "The crystal lies 22 meV per atom above another structure of this formula, one from Alexandria in space group P2_1/c."]}, "run_times": {"this_property": ["r²SCAN single point with electric field gradients, 2 runs (6 atoms): 16 s (1,280 k-points) and 39 s (2,772 k-points) on 16 vCPUs.", "r²SCAN single point (6 atoms, 630 k-points): 52 s on 4 vCPUs (Intel Xeon).", "Together these used 18 vCPU-minutes."]}}